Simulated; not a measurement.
{"formula": "NaBa4U3O12", "space_group": "Im-3m", "property": "Bader charges", "method": {"name": "r²SCAN+U (U = 1 eV on uranium), with Bader's analysis of the density", "program": "our DFT code", "known_error": "In our tests on over 100 crystals, our DFT code's and VASP's mean charges of an element differed by 0.01 e in the median, and by about 0.3 e at most, in perchlorates, where our DFT code's match a calculation with all the electrons."}, "notes": ["Sites are numbered by element in the order of the structure's list, and are given only where an element's atoms differ by 0.05 e or more.", "A Bader charge is not an oxidation state: in a salt it's usually smaller, and in an alloy it also counts how the atoms share the space.", "Our own script averages the atoms' charges, and gives any maximum of the density on a bond between two like atoms of a non-metal or metalloid to those atoms.", "The values leave out spin–orbit coupling.", "The remaining notes are on the crystal's structure and ground state.", "The ground state's moments on uranium are the spins alone, without the orbital moments that spin–orbit coupling brings. The real moments on uranium, and their order, may be quite different, or they may vanish.", "In our tests on UO₂, CeO₂ and CeF₃, the gap in r²SCAN+U was about 1 to 3 eV too narrow (against the measured gaps in Chen and Kaltsoyannis, J. Phys. Chem. C 126, 11426, 2022; Lukens et al., Chemical Science, 2023; and Itoh et al., Journal of Luminescence, 2009).", "With spin–orbit coupling a gap in r²SCAN+U is usually too narrow, so it needn't be nearer the real one than the gap without.", "r²SCAN+U can choose the wrong magnetic order, or give one to a crystal that really has none."], "caution": "The crystal's structure or ground state is in some doubt; see the notes after the results.", "structure": {"cell": {"a": 8.776}, "sites": [["Na", "2a", 0, 0, 0], ["Ba", "8c", 0.25, 0.25, 0.25], ["U", "6b", 0, 0.5, 0.5], ["O", "12d", 0.25, 0, 0.5], ["O", "12e", 0.2697, 0, 0]], "relaxed_in": "r²SCAN+U (U = 1 eV on uranium)", "starting_structure": "a calculated one from the Alexandria database"}, "values": {"mean_charges_e": {"Na": 0.88, "Ba": 1.62, "U": 2.74, "O": -1.3}, "charges_of_unlike_sites_e": {"O1": -1.32, "O2": -1.27}, "mean_basin_volumes_Å3": {"Na": 7.8, "Ba": 25.2, "U": 14.7, "O": 15.4}}, "ground_state": {"method": "r²SCAN+U", "program": "our DFT code", "energy_above_hull_meV_per_atom": 0, "magnetic_order": "antiferromagnetic"}, "notes_on_the_results": {"notes": ["The remaining notes are on the crystal's structure and ground state.", "The ground state's band edges weren't searched for again with spin–orbit coupling, so its gap with that may be too wide."]}, "run_times": {"this_property": ["Our DFT code, r²SCAN+U single point with Bader charges (40 atoms, 54 k-points, spin-polarised): 1.7 min on 16 vCPUs (Intel Xeon)."]}}